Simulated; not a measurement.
{"formula": "PbSe3", "space_group": "Pnma", "property": "plasma frequency and Fermi velocity", "method": {"name": "r²SCAN+rVV10", "program": "The DFT code and BoltzTraP2 26.3.1", "known_error": "In our tests on 28 metals, its plasma frequencies missed the measured ones by 13% in the median and were mostly too high, most of all in the magnets Fe and FeSn, at 1.7 and 2.6 times the measured."}, "caution": "Some of these results are doubtful; see the notes after them.", "values": {"plasma_frequency_eV": null, "rms_fermi_velocity_1e5_m_per_s": null, "resistivity_times_mean_free_path_1e-16_ohm_m2": null}, "structure": {"cell": {"a": 8.444, "b": 7.601, "c": 7.096}, "sites": [["Pb", "4c", 0.1224, 0.25, 0.0967], ["Se", "4c", 0.0488, 0.25, 0.5653], ["Se", "8d", 0.1367, 0.4931, 0.751]], "relaxed_in": "r²SCAN+rVV10", "starting_structure": "a calculated one from the Alexandria database"}, "ground_state": {"method": "r²SCAN+rVV10", "program": "dft", "energy_above_hull_meV_per_atom": 99, "magnetic_order": "none"}, "notes_on_the_results": {"notes": ["BoltzTraP2 interpolated the bands from 546 irreducible k-points. The sums over the Fermi surface are at 300 K, without spin–orbit coupling. The plasma frequency is Drude's, unscreened. All electrons are taken to have one mean free path λ, which isn't calculated. Correlations that make electrons heavier are left out. The figures below failed a check, so they are only a guide, and aren't given as values.", "The plasma frequency is 0.22 eV along b, 0.21 along a and 0.17 along c, with a root mean square of 0.20. The root-mean-square velocity is 2.12 × 10⁵ m/s. On their own k-mesh, these sums have 0.010 states per eV and atom at the Fermi level.", "The resistivity times λ is 2300 × 10⁻¹⁶ Ω m² along b, 2600 along a and 3800 along c, with a harmonic mean of 2800. A product of over 999 isn't given as a value, since it is only rough, and the k-mesh's noise can make it far too low.", "With under 0.02 states per eV and atom at the Fermi level the sums are unsure, since the k-meshes may miss or misjudge such small pockets of carriers. The valence and conduction bands overlap by next to nothing, if at all, so the number of carriers depends strongly on the temperature.", "A plasma frequency under 0.2 eV may be mostly the k-mesh's noise.", "The remaining notes are on the crystal's structure and ground state.", "The ground state's bands, in r²SCAN+rVV10, touch or overlap only slightly, and that functional can close a real gap.", "Spin–orbit coupling takes the ground state's density of states at the Fermi level from 0.01 to 0.06 per eV per atom."]}, "run_times": {"this_property": ["r²SCAN+rVV10 single point with band energies, 7 runs (16 atoms, 54 k-points): from 14 s (bands at 39 k-points) to 57 s (bands at 546 k-points) on 16 vCPUs (AMD EPYC), summing to 4.0 min.", "BoltzTraP2, band interpolation and Boltzmann transport, 4 runs (16 atoms, 3 bands): from 2 s (39 irreducible k-points) to 3 s (546 irreducible k-points) on 4 vCPUs (AMD EPYC), summing to 9 s.", "Together these used 64 vCPU-minutes."]}}